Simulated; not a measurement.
{"formula": "Zn4SeS3", "space_group": "P-43m", "property": "electronic permittivity and Born charges", "method": {"name": "HSE06 perturbation theory, with the ions held, on the structure from r²SCAN", "program": "dft", "known_error": "In our tests of HSE06 on 19 crystals without moments, the electronic permittivity was typically 2% from the measured one, and at worst 35% too low."}, "notes": ["The indices and the reflectance, at normal incidence, hold well below the gap and above the vibrations, and the polarisability is by Clausius and Mossotti's relation.", "Tensors have x along a and y in the plane of a and b, and a Born tensor is that of the atom at its site's listed position, with a row for each direction of the field.", "The structure's stability wasn't tested in HSE06.", "The remaining notes are on the crystal's structure and ground state.", "The gap in r²SCAN is typically 20 to 30% too narrow, by our tests."], "structure": {"cell": {"a": 5.459}, "sites": [["Zn", "4e", 0.2563, 0.2563, 0.2563], ["Se", "1a", 0, 0, 0], ["S", "3c", 0, 0.5, 0.5]], "relaxed_in": "r²SCAN", "starting_structure": "an ordered model of a disordered alloy, made by putting other elements into a structure from the Materials Project or the Crystallography Open Database and relaxing it with the learned potential PET-OMat"}, "values": {"electronic_permittivity": 5.36, "refractive_index": 2.32, "principal_refractive_indices": [2.315, 2.315, 2.315], "birefringence": 0.0, "reflectance_below_the_gap": 0.157, "electronic_polarisability_Å3_per_formula_unit": 23.0, "electronic_permittivity_tensor": [[5.36, 0, 0], [0, 5.36, 0], [0, 0, 5.36]], "born_charges_e": [{"site": "Zn", "mean": 2.03}, {"site": "Se", "mean": -1.79}, {"site": "S", "mean": -2.1, "tensor": [[-2.14, 0, 0], [0, -2.08, 0], [0, 0, -2.08]]}]}, "ground_state": {"method": "r²SCAN", "program": "dft", "energy_above_hull_meV_per_atom": 8, "magnetic_order": "none"}, "run_times": {"this_property": ["HSE06 single point (8 atoms, 32 k-points): 9 s on 16 vCPUs (AMD EPYC).", "HSE06 DFPT permittivity and Born charges with their ground state (8 atoms, 32 k-points, 32-point k-mesh for the field's response in a reduced basis, 3×3×3 k-mesh for the exact exchange in that response): 5.0 min on 16 vCPUs (AMD EPYC).", "Together these used 83 vCPU-minutes."]}}